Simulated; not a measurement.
{"material": "A free film of polar orthorhombic (Pca2₁) HfO2 with (011) faces, 8 layers of cations thick, at +3% biaxial strain, bare", "series": ["A free film of polar orthorhombic (Pca2₁) HfO2 with (011) faces, 8 layers of cations thick, bare. What changes is the strain.", "A free film of HfO2 with faces that come from the fluorite cube's {110}, 8 layers of cations thick, at +3% biaxial strain, bare. What changes is the phase and its face.", "A free film of a compound in the phase polar orthorhombic (Pca2₁) with (011) faces, 8 layers of cations thick, at +3% biaxial strain, bare. What changes is the compound.", "A free film of polar orthorhombic (Pca2₁) HfO2 with (011) faces, 8 layers of cations thick, at +3% biaxial strain. What changes is what cancels the polarisation's bound charge."], "method": "Plane-wave PAW DFT in VASP 6.6.1, with static nuclei and a 600 eV cutoff, on a neutral periodic film of Hf16O32 with 14 Å of vacuum and a dipole correction. It was cut from the crystal's r²SCAN+rVV10 structure (indexed on a cell of 5.225, 5.015 and 5.038 Å at 90.0°, 90.0° and 90.0°), with a face of 5.381 × 7.322 Å at 90.0°. Energies are on a 2×1 k-mesh that is shifted off Γ. Levels are on a 2×2 one with Γ, which can miss a band's edge, and so are HSE06's energies, as differences from r²SCAN+rVV10's. One-shot HSE06 is HSE06's energy and levels on r²SCAN+rVV10's orbitals, without self-consistency. There is no vibrational energy, substrate or electrode. The learned potential PET-MAD, with an electrostatic term of ours, relaxed 516 arrangements of a face on 1 cut between the layers of cations, with the inside held, and then 48 whole films. It also relaxed 8 starts made from the forms that like films take at another thickness or strain, in a smaller cell or in a like compound. With steps from PET-MAD, r²SCAN+rVV10 relaxed 4 structures, and this is the lowest. The others ended +0.41, +0.41 and +0.50 eV from it. One that only DFT keeps may have little or no barrier against leaving its phase. No larger cell was searched, and no other phase unless this film or a like one fell into it. Every atom was free, with no symmetry. The other functionals' values are single points on that structure and on its crystal's. By our own marks, a film keeps its phase if at most a twentieth of its middle layers' bonds break, as few are new, and as vectors they lie within 0.35 Å of the crystal's on average. A bond that moves by over 1.2 Å counts as broken.", "known_errors": ["r²SCAN+rVV10's bare surface energies, as means over Wulff shapes, against 17 measured on oxides, nearly all by calorimetry on powders: 28% off on average (our mark is 25%), and 7 are too large in size; the changes between them are 79% off (mark 50%), and 37 of 49 go the right way. This missed our marks. The measurements disagree too: monoclinic ZrO2 has 3.45 J/m² by its heat of solution (Radha et al., 2009), and 1.93 by that of adsorbing water (Drazin and Castro, 2015).", "r²SCAN+rVV10's shifts of the outer atoms, against 18 from diffraction on TiO2, Al2O3, MgO and ZnO: 64% off on average (our mark is 40%), and 12 are too large in size; 16 of 18 have the right sign. This missed our marks.", "The crystals' ionisation energies in HSE06, one-shot or self-consistent, against 9 from photoemission on oxides and GaN: 7% off on average (our mark is 10%), and 3 are too large in size; the changes between them are 71% off (mark 50%), and 24 of 27 go the right way. This missed our marks.", "A search with twice the effort, from another seed, found a lower form, by over 0.02 J/m², in 0 of 40 bare films that keep their phase. The largest gain was 0.00 J/m², or 0% of their mean surface energy.", "The records give the forms so found, but a film with no such start may have missed as much.", "In PBEsol, Quantum ESPRESSO's energies for each area differ from VASP's by 1.1% on average, in 82 of our bare films.", "On average over the 348 of our bare HfO2 films that had both, one-shot HSE06 differs from self-consistent HSE06 by 0.3% in the energy for each area, +0.05 eV (+0.6%) in the ionisation energy and +0.13 eV (+2.5%) in the gap.", "Another code, our DFT code, with its own PAW files, puts the polar, antipolar and tetragonal crystals' r²SCAN+rVV10 energies over the monoclinic's within 2.1 meV per cation of VASP's, and within 3.5%."], "doubts": ["Some of these results are doubtful; see the notes after them."], "thickness_at_the_crystal's_density_nm": 1.39, "r²SCAN+rVV10_phase": "Of the 81 bonds that its middle has as cut, it has broken 10, and it has made 9 new. As vectors they lie 0.66 Å from the crystal's. The coordination there is 6.0. So it has left its phase, as it was cut. Of the compound's crystals that we calculated, each turned and strained to fit, the nearest to its middle is tetragonal (P4₂/nmc), with the atoms a root-mean-square 0.27 Å off, and the next is cubic P-43m (the rhombohedral R3m phase before any strain), at 0.35 Å. That is no close fit.", "energies": {"about": "The film's energy over that of its crystal under the same strain, for the area of its two faces, so it's their mean.", "excess_energy_J_per_m2": {"r²SCAN+rVV10": 1.791, "r²SCAN": 1.511, "PBEsol": 1.37, "LDA": 1.592, "one-shot HSE06": 1.335, "HSE06": 1.323, "spread_as_percent_of_the_main_value": 26}, "the_compound's_usual_phase": "monoclinic (P2₁/c)", "the_film's_energy_over_that_phase's_crystal_meV_per_cation": {"r²SCAN+rVV10": 664.6, "r²SCAN": 581.6, "PBEsol": 545.9, "LDA": 641.7, "one-shot HSE06": 542.5, "HSE06": 539.3}, "its_own_crystal's_part_of_that_meV_per_cation": {"r²SCAN+rVV10": 113.9, "r²SCAN": 117.3, "PBEsol": 124.7, "LDA": 152.2, "one-shot HSE06": 132.1, "HSE06": 132.7}}, "r²SCAN+rVV10_stress": {"about": "The film's stress beyond its crystal's, as the mean of its two faces. It's positive where a face would shrink, and x is along the cell's first axis.", "excess_stress_N_per_m": {"xx": -6.21, "yy": 7.98, "xy": -0.01}, "the_crystal's_own_GPa": {"xx": 10.92, "yy": 9.84, "xy": 0.01}}, "r²SCAN+rVV10_polarisation": {"the_crystal's_bound_charge_by_formal_charges": "0.76 e on each face of the cell (31 μC/cm²), positive on the bottom"}, "levels_eV": {"the_top's_vacuum_over_the_bottom's": {"r²SCAN+rVV10": 0.0, "r²SCAN": 0.0, "PBEsol": 0.0, "LDA": 0.0, "HSE06": 0.0}, "about_the_edges": "Against the vacuum beside each face. The film's own edges are its last filled and first empty levels, wherever in the film they lie.", "the_film's_own_edges": {"r²SCAN+rVV10": {"top": {"ionisation_energy": 6.29, "electron_affinity": 1.78}, "bottom": {"ionisation_energy": 6.29, "electron_affinity": 1.78}, "gap": 4.51}, "one-shot HSE06": {"top": {"ionisation_energy": 7.05, "electron_affinity": 1.47}, "bottom": {"ionisation_energy": 7.05, "electron_affinity": 1.47}, "gap": 5.58}, "HSE06": {"top": {"ionisation_energy": 6.98, "electron_affinity": 1.55}, "bottom": {"ionisation_energy": 6.99, "electron_affinity": 1.55}, "gap": 5.43}}}, "r²SCAN+rVV10_structure": {"about": "Coordinations are Hoppe's effective ones, with their weighted bond lengths. An anion's charge is Bader's, with its hydrogens'. A face's anions are those down to 1.2 Å under its outer layer of cations.", "space_group_within_0.05_A": "P2_1/m", "its_cut_leaves_two_like_faces": false, "the_crystal": {"coordination": 6.6, "bond_A": 2.142, "bader_charge_e": 2.67, "anions": ["4 O on 3 cations at 2.11 Å, -1.32 e", "4 O on 4 cations at 2.21 Å, -1.34 e"]}, "layers_of_cations_from_the_top": {"coordination": [5.4, 6.2, 5.9, 6.0, 6.0, 5.9, 6.2, 5.4], "bond_A": [2.113, 2.129, 2.104, 2.112, 2.112, 2.104, 2.129, 2.113], "bader_charge_e": [2.61, 2.63, 2.64, 2.65, 2.65, 2.64, 2.63, 2.61]}, "spacings_between_them_A": [1.034, 2.518, 1.161, 2.438, 1.161, 2.519, 1.033], "their_changes_from_the_crystal's_percent": [-40.5, 44.9, -33.2, 40.2, -33.2, 44.9, -40.6], "each_face's_anions_and_any_foreign_ones_inside": {"top": ["4 O on 3 cations at 2.17 Å, -1.32 e"], "bottom": ["4 O on 3 cations at 2.17 Å, -1.32 e"]}, "cell_A": [[5.381, 0.0, 0.0], [0.0, 7.322, 0.0], [0.0, 0.0, 26.7]], "fractional_positions": {"O": "0.0199 0.4591 0.7370; 0.0199 0.9591 0.7370; 0.4720 0.9590 0.7355; 0.4720 0.4591 0.7355; 0.9427 0.2091 0.6733; 0.9427 0.7091 0.6733; 0.4720 0.2092 0.6662; 0.4720 0.7092 0.6662; 0.6878 0.9591 0.6043; 0.6878 0.4591 0.6043; 0.2184 0.4593 0.5973; 0.2184 0.9593 0.5973; 0.1127 0.7093 0.5373; 0.1127 0.2093 0.5373; 0.6439 0.7093 0.5315; 0.6439 0.2093 0.5315; 0.8519 0.4593 0.4685; 0.8519 0.9593 0.4685; 0.3832 0.9594 0.4627; 0.3832 0.4594 0.4627; 0.2778 0.2094 0.4027; 0.2778 0.7094 0.4027; 0.8085 0.2095 0.3958; 0.8085 0.7094 0.3958; 0.0247 0.9594 0.3338; 0.0248 0.4593 0.3338; 0.5542 0.4594 0.3268; 0.5542 0.9594 0.3268; 0.0253 0.7094 0.2646; 0.0253 0.2094 0.2646; 0.4773 0.2094 0.2630; 0.4773 0.7094 0.2630", "Hf": "0.2259 0.2091 0.7222; 0.2259 0.7091 0.7222; 0.7401 0.9591 0.6835; 0.7401 0.4591 0.6835; 0.4023 0.2093 0.5891; 0.4023 0.7093 0.5891; 0.9272 0.4592 0.5456; 0.9272 0.9592 0.5456; 0.5689 0.2094 0.4543; 0.5689 0.7094 0.4543; 0.0938 0.9593 0.4109; 0.0938 0.4593 0.4109; 0.7569 0.2093 0.3165; 0.7569 0.7094 0.3165; 0.2711 0.9594 0.2778; 0.2711 0.4593 0.2778"}}, "notes_on_the_results": {"doubts": ["This film has left the phase that it was cut from, so its values are those of what it became, and its energy for each area isn't that phase's surface energy. "]}, "run_times": ["a crystal's r²SCAN+rVV10 relaxation in VASP, with steps from PET-MAD, 6 runs (12 atoms): 264 to 519 s each on 8 vCPUs (AMD EPYC).", "a crystal's r²SCAN+rVV10 relaxation in VASP, with steps from PET-MAD, 4 runs (12 to 24 atoms): 415 to 714 s each on 16 vCPUs (AMD EPYC, Intel Xeon).", "a search of the faces with the learned potential PET-MAD, 2 runs (48 atoms): 465 to 597 s each on 16 vCPUs (AMD EPYC).", "a film's r²SCAN+rVV10 relaxation in VASP, with steps from PET-MAD, 6 runs (48 atoms): 419 to 2,158 s each on 16 vCPUs (AMD EPYC, Intel Xeon).", "relaxations with the learned potential PET-MAD (48 atoms): 117 s on 8 vCPUs (AMD EPYC).", "a film's single points in VASP, in r²SCAN+rVV10, r²SCAN, PBEsol and the LDA, with Bader's charges by critic2 (48 atoms): 648 s on 16 vCPUs (AMD EPYC).", "a film's one-shot HSE06 single point in VASP, after one in r²SCAN+rVV10 (48 atoms): 816 s on 16 vCPUs (AMD EPYC).", "a film's HSE06 single point in VASP, after one in r²SCAN+rVV10 (48 atoms): 4,339 s on 32 vCPUs (AMD EPYC).", "a crystal's single points in VASP, in r²SCAN+rVV10, r²SCAN, PBEsol and the LDA, with Bader's charges by critic2, 3 runs (12 atoms): 138 to 257 s each on 8 vCPUs (AMD EPYC, Intel Xeon).", "a crystal's one-shot HSE06 single point in VASP, after one in r²SCAN+rVV10, 4 runs (12 atoms): 124 to 205 s each on 8 vCPUs (AMD EPYC, Intel Xeon).", "a crystal's HSE06 single point in VASP, after one in r²SCAN+rVV10, 4 runs (12 atoms): 552 to 711 s each on 32 vCPUs (AMD EPYC, Intel Xeon).", "a crystal's single points in VASP, in r²SCAN+rVV10, r²SCAN, PBEsol and the LDA, with Bader's charges by critic2 (12 atoms): 176 s on 16 vCPUs (AMD EPYC)."]}